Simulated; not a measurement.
{"formula": "Ag3Au12Sn", "space_group": "P4/mmm", "property": "orbital make-up of the electronic states", "method": {"name": "r²SCAN, with Löwdin's projections of the states", "program": "our DFT code", "known_error": "In our tests on 61 crystals, our DFT code and VASP agreed within 0.05 eV on a centre and 1 point on a share nine times in ten, but another choice of orbitals often changes a share by 10 to 60% of itself, and typically moves a centre by 0.1 eV, or by 0.3 for an early metal's d and 0.7 for a metal's p."}, "notes": ["Our DFT code projects the states on free atoms' orbitals, made orthogonal by Löwdin's method, and our own script averages over energy, so counts and shares are approximate.", "A shell's centre is the mean energy of the middle 80% of its filled states, over all its element's atoms, and its marks are the means around their 10% and 90% points. Its count includes its share of the bonds, so a formally empty shell has one too.", "Energies are from the Fermi level, and states are counted down to −12 eV, or −17 for Sn 5s and Sn 5p. A shell may have gaps between its marks, so its centre is a mean and needn't be a level. Weight in a distant band can pull a mark far out, and the centre too.", "Densities of states are of both spins, and are converged to about 5%, except beside narrow peaks and in dips. Those at the Fermi level are averaged over about 0.1 eV, so beside a steep edge they take in its tail.", "These states are calculated without spin–orbit coupling, which would split Au 5d and Sn 5p."], "caution": "Some of these results are doubtful; see the notes after them.", "values": {"filled_shells": {"Ag 4d": {"electrons_per_atom": 9.9, "centre_eV": -4.54, "lower_mark_eV": -6.3, "upper_mark_eV": -2.8}, "Au 5d": {"electrons_per_atom": 9.8, "centre_eV": -4.37, "lower_mark_eV": -6.3, "upper_mark_eV": -2.5}, "Sn 5s": {"electrons_per_atom": 1.7, "centre_eV": -7.33, "lower_mark_eV": -10.3, "upper_mark_eV": -1.3}, "Sn 5p": {"electrons_per_atom": 2.8, "centre_eV": -4.31, "lower_mark_eV": -7.5, "upper_mark_eV": -0.5}}, "states_at_the_fermi_level_per_eV_per_atom": 0.29, "mean_states_per_eV_per_atom_in_ranges_from_the_fermi_level": {"−1.5 to 0 eV": 0.28, "−0.3 to 0 eV": 0.33, "0 to 0.3 eV": 0.28, "0 to 1.5 eV": 0.27}, "shares_at_the_fermi_level_percent": {"Au 5d": 25, "Sn 5p": 11, "Sn 5s": 3, "Ag 4d": 3, "the rest": 59}, "states_at_the_fermi_level_per_eV_per_atom_of_its_element": {"Ag 4d": 0.039, "Au 5d": 0.096, "Sn 5s": 0.13, "Sn 5p": 0.51}}, "structure": {"cell": {"a": 4.151, "c": 16.537}, "sites": [["Ag", "1a", 0, 0, 0], ["Ag", "2g", 0, 0, 0.2448], ["Au", "1c", 0.5, 0.5, 0], ["Au", "1d", 0.5, 0.5, 0.5], ["Au", "2h", 0.5, 0.5, 0.245], ["Au", "4i", 0, 0.5, 0.1223], ["Au", "4i", 0, 0.5, 0.3687], ["Sn", "1b", 0, 0, 0.5]], "relaxed_in": "r²SCAN", "starting_structure": "a calculated one from the Alexandria database"}, "ground_state": {"method": "r²SCAN", "program": "our DFT code", "energy_above_hull_meV_per_atom": 28, "magnetic_order": "none"}, "notes_on_the_results": {"notes": ["Within 1.5 eV of the Fermi level the density of states, per eV and atom and averaged over about 0.1 eV, is highest (0.34) at −0.20 eV. Within 1.5 eV of the Fermi level it is lowest (0.21) at −0.75 eV.", "The rest of the states lies in shells that aren't named, such as most elements' outer s, or in no orbital, as between the atoms. At the Fermi level it is so large that the named shells are a poor description. Most metals' empty p shells aren't projected on, so their neighbours' counts and shares take in part of that weight."]}, "run_times": {"this_property": ["Our DFT code, r²SCAN single point with density of states (16 atoms, 243 k-points, 1,024-point k-mesh for the density of states): 91 s on 16 vCPUs (Intel Xeon)."]}}